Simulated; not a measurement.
{"formula": "Ba3As4", "space_group": "Fdd2", "property": "spontaneous polarisation and its reversal", "method": {"name": "r²SCAN+rVV10, with a search for a non-polar structure from which the Berry phase could be followed, at 0 K", "program": "The DFT code, with our own scripts for that search", "known_error": "In our tests on eight crystals a second program repeated the reference's energy within about 4 meV per atom, but those references all had sound paths to their crystals, and lay less than 200 meV per atom above them."}, "notes": ["The reference was relaxed with its symmetry held, and is given with its own axes, origin and order of sites.", "The search went on to far references, which take a large shear, or a shift of over 1.2 Å for some atom or 0.56 Å as a root mean square.", "Of six far references that were found, DFT was given only the two that a learned potential, PET-OMat, chose after relaxing each itself. No value here is the potential's.", "References were sought only in the crystal's primitive cell. An antipolar order that needs a larger cell wasn't tried, and could lie far lower, even below the crystal."], "caution": "Some of these results are doubtful; see the notes after them.", "values": {"spontaneous_polarisation_μC_per_cm2": null, "switching_barrier_upper_bound_meV_per_atom": null, "polar_well_depth_upper_bound_meV_per_atom": null, "ideal_switching_field_upper_bound_MV_per_cm": null, "reference_energy_above_the_crystal_meV_per_atom": 222, "reference_structure": {"space_group": "C2/c", "cell": {"a": 5.999, "b": 16.277, "c": 9.501, "beta": 102.1}, "sites": [["Ba", "4e", 0, 0.6219, 0.25], ["Ba", "8f", 0.1892, 0.1309, 0.5963], ["As", "4c", 0.25, 0.25, 0], ["As", "4e", 0, 0.2138, 0.25], ["As", "8f", 0.1632, 0.4654, 0.0669]]}}, "structure": {"cell": {"a": 15.421, "b": 18.823, "c": 6.309}, "sites": [["Ba", "8a", 0, 0, 0], ["Ba", "16b", -0.001, 0.1675, 0.4907], ["As", "16b", 0.083, 0.0002, 0.4967], ["As", "16b", 0.0901, 0.3288, 0.498]], "relaxed_in": "r²SCAN+rVV10", "starting_structure": "a calculated one, made by putting other elements into a structure from the Materials Project or the Crystallography Open Database and relaxing it with the learned potential PET-OMat"}, "ground_state": {"method": "r²SCAN+rVV10", "program": "dft", "energy_above_hull_meV_per_atom": 0, "magnetic_order": "none"}, "notes_on_the_results": {"notes": ["No polarisation or barrier is given. The reference is a non-polar structure halfway to the reversed crystal, but it has no gap, or one under 0.15 eV, in r²SCAN+rVV10 (whose gaps are usually too narrow). Each atom is taken straight to a nearby place of its kind in the reversed copy, so routes on which a group turns far, and most on which layers slide, aren't tried.", "With no path to it, a reference this high says little of how firmly the crystal is polar, and no depth is given for the polar well.", "A far one, in space group C2/c, lies 170 meV per atom above the crystal. It gives no polarisation, since it has no gap, or one under 0.15 eV, in r²SCAN+rVV10 (whose gaps are usually too narrow).", "A far one, in space group C2/m, lies 265 meV per atom above the crystal. It gives no polarisation, since it has no gap, or one under 0.15 eV, in r²SCAN+rVV10 (whose gaps are usually too narrow).", "The remaining notes are on the crystal's structure and ground state.", "At its size, the gap in r²SCAN+rVV10 is typically 20 to 40% too narrow, by our tests, and can be under half the real one."]}, "run_times": {"this_property": ["r²SCAN+rVV10 relaxation, 7 runs (14 atoms): from 13 s (81 k-points, 5 steps) to 73 s (240 k-points, 6 steps) on 16 vCPUs (Intel Xeon), summing to 4.3 min.", "r²SCAN+rVV10 single point, 3 runs (14 atoms): from 23 s (192 k-points) to 28 s (240 k-points) on 16 vCPUs (Intel Xeon), summing to 74 s.", "The learned potential PET-OMat, screening of polarisation-switching paths (14 atoms, 6 paths): 30 s on 4 vCPUs (AMD EPYC).", "Together these used 91 vCPU-minutes."]}}